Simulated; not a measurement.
{"formula": "Zr4TaFe5", "space_group": "P4/mmm", "property": "electric field gradients and quadrupole couplings", "method": {"name": "r²SCAN", "program": "dft", "known_error": "In our tests on 74 crystals, none a known magnet or with a U, 83 quadrupole couplings lay typically 10% from the measured ones, but small ones can be far off, and in four salts with nearly degenerate d orbitals Fe's Mössbauer splittings were mostly 1.6 to 3 times too large."}, "notes": ["The gradients are for atoms at rest. Vzz is the tensor's principal value of largest size. A coupling is the size of eQVzz/h, for the isotope's tabulated quadrupole moment Q (Stone, IAEA, INDC(NDS)-0833, 2021). A site's number counts its element's sites in the structure's order.", "Spin–orbit coupling is left out, which can move the gradients at and beside Ta. In our tests it moved some heavy elements' by next to nothing, and Bi's in Bi₂Se₃ by over half.", "The gradients are those of the magnetic state, whose order, uneven filling of the orbitals or slight distortion can give a site a gradient or an asymmetry that the structure's symmetry forbids. Where it makes a site's atoms differ, the largest is given. An NQR line leaves out the hyperfine field of that order, which would split it.", "The remaining notes are on the crystal's structure and ground state.", "r²SCAN puts the magnetic metals Cr, Fe and Co too low in energy beside many of their compounds, so one that has been made can seem unstable, most of all where that element is among its competing phases.", "r²SCAN can give a metal moments that are too large, or that the real one lacks, and can choose the wrong order."], "caution": "Some of these results are doubtful; see the notes after them.", "structure": {"cell": {"a": 3.14, "c": 15.961}, "sites": [["Zr", "2g", 0, 0, 0.1978], ["Zr", "2g", 0, 0, 0.3991], ["Ta", "1a", 0, 0, 0], ["Fe", "1d", 0.5, 0.5, 0.5], ["Fe", "2h", 0.5, 0.5, 0.091], ["Fe", "2h", 0.5, 0.5, 0.2969]], "relaxed_in": "r²SCAN", "starting_structure": "a guess, made by putting other elements into a known structure and scaling its cell"}, "values": {"sites": {"Zr1": {"Vzz_1e21_V_per_m2": -2.34, "asymmetry": 0.94, "isotope": "91Zr", "quadrupole_coupling_size_MHz": 9.94, "highest_NQR_line_MHz": 2.65}, "Zr2": {"Vzz_1e21_V_per_m2": 1.97, "asymmetry": 0.88, "isotope": "91Zr", "quadrupole_coupling_size_MHz": 8.39, "highest_NQR_line_MHz": 2.26}, "Ta": {"Vzz_1e21_V_per_m2": -5.13, "asymmetry": 0.77, "Vzz_axis": "at right angles to c", "isotope": "181Ta", "quadrupole_coupling_size_MHz": 393, "highest_NQR_line_MHz": 79.0}, "Fe1": {"Vzz_1e21_V_per_m2": 1.41, "asymmetry": 0.94}, "Fe2": {"Vzz_1e21_V_per_m2": -0.95, "asymmetry": 0.73}, "Fe3": {"Vzz_1e21_V_per_m2": 1.55, "asymmetry": 0.92}}}, "ground_state": {"method": "r²SCAN", "program": "dft", "energy_above_hull_meV_per_atom": 120, "magnetic_order": "antiferromagnetic"}, "notes_on_the_results": {"notes": ["By Löwdin's projections, Ta's d orbitals hold 4.11 electrons, and dxy + dx²−y² − (dxz + dyz)/2 − dz² is 0.00, with z along the axis of Vzz. These counts move charge from anions to cations, so they compare only between sites with like neighbours, and to about 0.03 electron. A positive imbalance makes Vzz more positive, but uneven p orbitals, which aren't counted, often outweigh it.", "At Zr1, Zr2, Fe1, Fe2 and Fe3, a coarser mesh of k-points may change the gradient by up to a quarter, or by 0.04 × 10²¹ V/m² where it is small.", "Where the asymmetry is near 1, Vzz's sign and axis say little.", "The remaining notes are on the crystal's structure and ground state.", "In its magnetic order, a distortion strains the crystal by up to 1.0%, which is averaged out in the structure that is given."]}, "run_times": {"this_property": ["r²SCAN single point with electric field gradients, 2 runs (20 atoms, spin-polarised): 76 s (312 k-points) and 2.3 min (588 k-points) on 16 vCPUs (Intel Xeon).", "r²SCAN single point (20 atoms, 256 k-points, spin-polarised): 2.5 min on 16 vCPUs (Intel Xeon).", "Together these used 97 vCPU-minutes."]}}